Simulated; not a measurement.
{"formula": "YCoGa", "space_group": "Pnma", "property": "magnetic ground state among collinear orders", "method": {"name": "r²SCAN", "program": "dft", "known_error": "On metals of V to Ni other than oxides and halides in our tests, it told rightly whether a magnet has a net moment or is an antiferromagnet in 82 of 96, made strong magnets' net moments 14% too large on average, and gave moments to 13 of 22 that have no magnetic order. Its competing phases and elements may have used one too. Put on one zero, their energies agreed within 0.13 meV per atom in nine of ten, but about one magnetic run in fifty ended in another state."}, "notes": ["The moments are spins alone, and a site's is that within a sphere whose radius is about 0.4 of its atom's shortest bond.", "r²SCAN puts the magnetic metals Cr, Fe and Co too low in energy beside many of their compounds, so one that has been made can seem unstable, most of all where that element is among its competing phases.", "r²SCAN can give a metal moments that are too large, or that the real one lacks, and can choose the wrong order."], "caution": "Some of these results are doubtful; see the notes after them.", "values": {"magnetic_order": "antiferromagnetic", "kind_of_order_is_decided_in_this_method": true, "net_moment_μB_per_formula_unit": 0.0, "site_moments_μB": {"Y": [0.03, -0.03], "Co": [1.48, -1.48]}, "list_of_orders": [{"order": "the ground state's order (spins opposed in none of the Co–Co pairs at 3.27 Å, all at 4.33 Å and all at 5.71 Å)", "energy_meV_per_magnetic_atom": -86}, {"order": "spins opposed in half of the Co–Co pairs at 3.27 Å, half at 4.33 Å and none at 5.71 Å", "energy_meV_per_magnetic_atom": -74}, {"order": "spins opposed in half of the Co–Co pairs at 3.27 Å, half at 4.33 Å and all at 5.71 Å", "energy_meV_per_magnetic_atom": -69}, {"order": "spins opposed in half of the Co–Co pairs at 3.27 Å, half at 4.33 Å and half at 5.71 Å", "energy_meV_per_magnetic_atom": -59}, {"order": "spins opposed in all of the Co–Co pairs at 3.27 Å, all at 4.33 Å and none at 5.71 Å", "energy_meV_per_magnetic_atom": -22}, {"order": "parallel spins", "energy_meV_per_magnetic_atom": 0}]}, "structure": {"cell": {"a": 7.214, "b": 4.418, "c": 6.85}, "sites": [["Y", "4c", 0.0206, 0.25, 0.1956], ["Co", "4c", 0.3447, 0.25, 0.9285], ["Ga", "4c", 0.1938, 0.25, 0.6041]], "relaxed_in": "r²SCAN", "starting_structure": "a calculated one from the Materials Project"}, "ground_state": {"method": "r²SCAN", "program": "dft", "energy_above_hull_meV_per_atom": 52}, "notes_on_the_results": {"notes": ["By their coarse meshes of k-points, the list's energies can be several meV off.", "Learned potentials relaxed some other structures of this formula and put them higher, and DFT didn't calculate them, so one may still be lower.", "Spins are parallel out to 3.30 Å, and opposed in all of the Co–Co pairs at 4.30 Å and in all at 4.36 Å. The spins form (100) layers 1.4 to 2.2 Å apart, two up and two down.", "This is the lowest state found from 19 collinear starts. The list's distances and energies, per Co, are from rougher runs with fewer k-points, on the structure relaxed from parallel spins. With the two compared states relaxed and with the full k-points, this state lies 90 meV per Co below parallel spins. The list leaves out further states, from −54 up.", "By our own fit to the orders' energies, the couplings compete. So a non-collinear order, which this search leaves out, may be lower."]}}